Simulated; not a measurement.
{"formula": "C13H10NO2P", "space_group": "C2", "property": "orbital make-up of the electronic states", "method": {"name": "r²SCAN+rVV10, with Löwdin's projections of the states", "program": "our DFT code", "known_error": "In our tests on 61 crystals, our DFT code and VASP agreed within 0.05 eV on a centre and 1 point on a share nine times in ten, but another choice of orbitals often changes a share by 10 to 60% of itself, and typically moves a centre by 0.1 eV, or by 0.3 for an early metal's d and 0.7 for a metal's p."}, "notes": ["Our DFT code projects the states on free atoms' orbitals, made orthogonal by Löwdin's method, and our own script averages over energy, so counts and shares are approximate.", "A shell's centre is the mean energy of the middle 80% of its filled states, over all its element's atoms, and its marks are the means around their 10% and 90% points. Its count includes its share of the bonds, so a formally empty shell has one too.", "What a shell has below the lowest energy that is counted, as in the 2s bands of N, O and F, is left out, so its count can be short.", "Energies are from the valence-band top, and states are counted down to −12 eV. A shell may have gaps between its marks, so its centre is a mean and needn't be a level. Weight in a distant band can pull a mark far out, and the centre too.", "The shares of the highest filled and the lowest empty state are means over any states that are degenerate with them. Those within 0.3 eV can differ, since a flatter band nearby can outweigh that state.", "The rest of the states lies in shells that aren't named, such as most elements' outer s, or in no orbital, as between the atoms.", "The remaining notes are on the crystal's structure and ground state.", "In a crystal of molecules, the gap in r²SCAN+rVV10 was typically 35 to 45% narrower than by G₀W₀ in our tests."], "structure": {"cell": {"a": 16.283, "b": 8.394, "c": 8.261, "beta": 96.28}, "sites": [["C", "4c", 0.0054, 0, 0.2801], ["C", "4c", 0.0378, 0.2761, 0.7363], ["C", "4c", 0.0563, 0.1145, 0.7526], ["C", "4c", 0.0435, 0.3198, 0.3099], ["C", "4c", 0.0742, 0.4852, 0.3387], ["C", "4c", 0.0872, 0.0442, 0.3254], ["C", "4c", 0.1056, 0.205, 0.3383], ["C", "4c", 0.1216, 0.7049, 0.9136], ["C", "4c", 0.1586, 0.7591, 0.063], ["C", "4c", 0.1622, 0.7197, 0.7746], ["C", "4c", 0.2222, 0.3424, 0.0621], ["C", "4c", 0.2367, 0.8285, 0.0753], ["C", "4c", 0.2407, 0.7885, 0.787], ["H", "4c", 0.01, 0.8747, 0.7275], ["H", "4c", 0.0853, 0.3668, 0.7567], ["H", "4c", 0.0605, 0.6523, 0.9028], ["H", "4c", 0.1194, 0.077, 0.7885], ["H", "4c", 0.1345, 0.9542, 0.3524], ["H", "4c", 0.1262, 0.7471, 0.1701], ["H", "4c", 0.1323, 0.6802, 0.6577], ["H", "4c", 0.1612, 0.3959, 0.0527], ["H", "4c", 0.1901, 0.5885, 0.4064], ["H", "4c", 0.2352, 0.3699, 0.8073], ["P", "4c", 0.203, 0.3023, 0.3871], ["O", "4c", 0.0326, 0.6061, 0.3252], ["O", "4c", 0.2459, 0.7598, 0.4583], ["N", "4c", 0.1584, 0.4829, 0.3835]], "relaxed_in": "r²SCAN+rVV10", "starting_structure": "a measured one from the Crystallography Open Database"}, "values": {"filled_shells": {"C 2p": {"electrons_per_atom": 2.8, "centre_eV": -4.03, "lower_mark_eV": -8.9, "upper_mark_eV": -0.4}, "H 1s": {"electrons_per_atom": 0.7, "centre_eV": -5.19, "lower_mark_eV": -9.3, "upper_mark_eV": -2.4}, "P 3p": {"electrons_per_atom": 1.7, "centre_eV": -5.39, "lower_mark_eV": -9.3, "upper_mark_eV": -2.5}, "O 2p": {"electrons_per_atom": 4.8, "centre_eV": -2.49, "lower_mark_eV": -5.7, "upper_mark_eV": -0.3}, "N 2p": {"electrons_per_atom": 4.1, "centre_eV": -4.83, "lower_mark_eV": -9.9, "upper_mark_eV": -0.6}}, "shares_within_0.3_eV_of_the_valence_band_top_percent": {"C 2p": 68, "O 2p": 23, "N 2p": 7, "the rest": 1}, "shares_within_0.3_eV_of_the_conduction_band_bottom_percent": {"C 2p": 76, "O 2p": 12, "P 3p": 4, "N 2p": 3, "the rest": 6}, "shares_of_the_highest_filled_state_percent": {"C 2p": 90, "N 2p": 7, "O 2p": 3}, "shares_of_the_lowest_empty_state_percent": {"C 2p": 75, "O 2p": 12, "P 3p": 3, "N 2p": 3, "the rest": 6}}, "ground_state": {"method": "r²SCAN+rVV10", "program": "our DFT code", "energy_above_hull_meV_per_atom": 202, "magnetic_order": "none"}, "run_times": {"this_property": ["Our DFT code, r²SCAN+rVV10 single point with density of states (54 atoms, 48 k-points, 448-point k-mesh for the density of states): 2.9 min on 16 vCPUs (AMD EPYC)."]}}